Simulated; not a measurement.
{"formula": "Ag2Mo3O9(SeO3)", "space_group": "P2_1/c", "property": "effective masses", "method": {"name": "r²SCAN without spin–orbit coupling or phonons, as the bare bands' conductivity masses, averaged over each edge's carriers at 300 K", "program": "The DFT code and BoltzTraP2 26.3.1"}, "notes": ["A carrier's mass is the harmonic mean over directions.", "The distance to the next band is the least at one k-point, among the states within 0.1 eV of the edge.", "Values are capped at 50 mₑ. A heavier mass is only rough, and the interpolation's noise can make it far too light.", "The calculated cell is nearly 6 copies of a smaller one. That folds the bands, so the next band can be the same one, brought from another wavevector.", "The remaining notes are on the crystal's structure and ground state.", "r²SCAN puts Cu's and Ag's filled d levels too high, so such a compound's gap is typically 0.8 to 1.5 eV too narrow, and can close."], "caution": "Some of these results are doubtful; see the notes after them.", "structure": {"cell": {"a": 7.346, "b": 11.058, "c": 13.04, "beta": 108.07}, "sites": [["Ag", "4e", 0.2173, 0.1016, 0.3083], ["Ag", "4e", 0.2542, 0.0715, 0.8183], ["Mo", "4e", 0.2045, 0.2471, 0.0573], ["Mo", "4e", 0.2038, 0.582, 0.0717], ["Mo", "4e", 0.2126, 0.5826, 0.5598], ["Se", "4e", 0.1544, 0.693, 0.8088], ["O", "4e", 0.0728, 0.2316, 0.6891], ["O", "4e", 0.087, 0.5952, 0.7014], ["O", "4e", 0.1137, 0.0801, 0.0545], ["O", "4e", 0.1238, 0.7482, 0.5388], ["O", "4e", 0.1335, 0.0828, 0.533], ["O", "4e", 0.1288, 0.5828, 0.1858], ["O", "4e", 0.2177, 0.5873, 0.9095], ["O", "4e", 0.2688, 0.235, 0.9405], ["O", "4e", 0.2844, 0.575, 0.4466], ["O", "4e", 0.4158, 0.2447, 0.1567], ["O", "4e", 0.4268, 0.5815, 0.6599], ["O", "4e", 0.4457, 0.5836, 0.125]], "relaxed_in": "r²SCAN", "starting_structure": "a calculated one from the Materials Project"}, "values": {"electron_mass_mₑ": 4.4, "electron_masses_by_direction_mₑ": {"along c": 2.3, "along b": 4.2, "normal to the bc plane": "over 50"}, "electron_density_of_states_mass_mₑ": 6.6, "effective_density_of_conduction_states_at_300_K_per_cm3": 4.2e+20, "distance_to_the_next_conduction_band_eV": 0.0, "hole_mass_mₑ": 3.4, "hole_masses_by_direction_mₑ": {"along a": 1.3, "normal to the ab plane": 8.8, "along b": "over 50"}, "hole_density_of_states_mass_mₑ": 6.5, "effective_density_of_valence_states_at_300_K_per_cm3": 4.2e+20, "distance_to_the_next_valence_band_eV": 0.0}, "ground_state": {"method": "r²SCAN", "program": "dft", "energy_above_hull_meV_per_atom": 5, "magnetic_order": "none"}, "notes_on_the_results": {"notes": ["Electrons: 2.34 mₑ along c, 4.25 along b and 76 normal to the bc plane, with a harmonic mean of 4.44. Their density-of-states mass, with all bands and valleys, is 6.56 mₑ. At the edge's own wavevector, the next band lies 0.21 eV higher. Among the states within 0.1 eV of the edge, that vertical distance falls to zero.", "Holes: 1.33 mₑ along a, 8.77 normal to the ab plane and 93 along b, with a harmonic mean of 3.42. Their density-of-states mass, with all bands and valleys, is 6.54 mₑ. Two bands meet at the edge, to within 5 meV."], "on_the_method": {"known_error": "We have no test on bands as narrow as its electrons' and holes', whose masses depend strongly on the functional, and whose real carriers often hop as small polarons."}}, "run_times": {"this_property": ["r²SCAN single point with band energies, 7 runs (72 atoms, 12 k-points): from 18 s (bands at 2 k-points) to 5.8 min (bands at 320 k-points) on 16 vCPUs (AMD EPYC), summing to 21 min.", "BoltzTraP2, band interpolation and Boltzmann transport (72 atoms, 21 bands, 502 irreducible k-points): 15 s on 4 vCPUs (AMD EPYC).", "Together these used 5.5 vCPU-hours."]}}